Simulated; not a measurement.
{"formula": "Sr7CaPt2O12", "space_group": "R32", "property": "relaxed structure and formation energy", "method": {"name": "r²SCAN", "program": "dft", "known_error": "On oxides and halides in our tests, it missed measured formation enthalpies by 0.07 eV per atom and volumes by 1% on average. Its competing phases and elements may have used any of our builds. Put on one zero, their energies agreed within 0.13 meV per atom in nine of ten, but about one magnetic run in fifty ended in another state."}, "notes": ["A learned potential took the relaxation's first steps, and DFT finished it. No distortion of lower symmetry was looked for, except any that an order of spins or orbitals brings, so the crystal may be unstable against one.", "The values with spin–orbit coupling rest on a further run, with no atom moved. All the others leave it out.", "The hull is built from a list of measured and predicted phases of these elements, in the same method. Most of those were relaxed by a learned potential and then loosely by DFT, which in a few left the potential's cell as it was.", "In our tests the cohesive energies of 22 transition metals missed by 0.4 eV per atom on average, and a compound carries its elements' errors in proportion.", "A label such as Sr1 counts that element's sites, in the structure's order.", "The formation energy is relative to fcc Sr (ferromagnetic in r²SCAN, unlike the real metal; the moments lower that metal by about 8 meV per Sr atom), fcc Ca, fcc Pt and O₂ molecules.", "Our list of phases has no other structure of this formula, so none was compared.", "In our tests on compounds of Rh, Ir, Pd, Pt or Au with oxygen or a halogen, the gap in r²SCAN was typically 30 to 50% narrower than HSE06's, which may itself be too wide."], "structure": {"cell": {"a": 9.743, "c": 11.711}, "sites": [["Sr", "3a", 0, 0, 0], ["Sr", "9d", 0.3672, 0, 0], ["Sr", "9e", 0.635, 0, 0.5], ["Ca", "3b", 0, 0, 0.5], ["Pt", "6c", 0, 0, 0.2536], ["O", "18f", 0.0256, 0.1838, 0.1513], ["O", "18f", 0.0254, 0.8441, 0.6425]], "relaxed_in": "r²SCAN", "before_relaxation": {"source": "a guess, made by putting other elements into another crystal's structure, and relaxing or resizing it with learned potentials", "space_group": "R32", "cell": {"a": 9.755, "c": 11.697}, "sites": [["Sr", "3a", 0, 0, 0], ["Sr", "9d", 0.3668, 0, 0], ["Sr", "9e", 0.6357, 0, 0.5], ["Ca", "3b", 0, 0, 0.5], ["Pt", "6c", 0, 0, 0.2536], ["O", "18f", 0.0257, 0.1838, 0.1514], ["O", "18f", 0.0256, 0.8443, 0.6427]]}}, "values": {"formation_energy_eV_per_atom": -2.524, "energy_above_hull_meV_per_atom": 2, "cohesive_energy_eV_per_atom": 5.26, "band_gap_eV": 2.74, "gap_is_direct": true, "least_direct_gap_eV": 2.74, "density_g_per_cm3": 6.39, "volume_Å3_per_atom": 14.59, "magnetic_order": "none", "formation_energy_with_spin_orbit_eV_per_atom": -2.531, "band_gap_with_spin_orbit_eV": 2.71, "least_direct_gap_with_spin_orbit_eV": 2.71, "dimensions_of_bonding": 3, "is_polar": false, "nearest_neighbours_Å": {"Pt–O": 2.06, "Ca–O": 2.35, "Sr–O": 2.44}, "neighbours": {"Sr1": "6 O at 2.44 Å [distorted SrO₆ trigonal prism]", "Sr2 and Sr3": "8 O at 2.55 to 2.77 Å", "Ca": "6 O at 2.35 Å [distorted CaO₆ trigonal prism]", "Pt": "6 O at 2.06 Å [PtO₆ octahedron]", "O1": "1 Pt at 2.06 Å and 5 Sr at 2.44 to 2.77 Å", "O2": "1 Pt at 2.06 Å, 1 Ca at 2.35 Å and 4 Sr at 2.55 to 2.76 Å"}, "shortest_distances_of_other_pairs_Å": {"Ca–Pt": 2.89, "Sr–Pt": 2.97, "Sr–Ca": 3.56, "Sr–Sr": 3.58}, "lowest_mixture_of_other_formulas": [{"formula": "Sr4PtO6", "space_group": "R-3c", "share_of_atoms": 0.5, "formation_energy_eV_per_atom": -2.488, "structure_is_from": "the Materials Project"}, {"formula": "Sr3CaPtO6", "space_group": "R-3c", "share_of_atoms": 0.5, "formation_energy_eV_per_atom": -2.564, "structure_is_by_analogy": true}], "energy_above_that_mixture_meV_per_atom": 2}, "notes_on_the_results": {"notes": ["Through its 6 O, Sr1 shares faces with 2 Pt, edges with 9 Sr, and corners with 6 Sr (Sr–O–Sr 170°). Through its 8 O, Sr2 shares faces with 4 Sr and 2 Pt, edges with 5 Sr and 2 Ca, and corners with 6 Sr and 2 Pt. Through its 8 O, Sr3 shares faces with 4 Sr and 2 Pt, edges with 6 Sr and 1 Ca, and corners with 4 Sr, 2 Ca and 2 Pt. Through its 6 O, Ca shares faces with 2 Pt, edges with 9 Sr, and corners with 6 Sr. Through its 6 O, Pt shares faces with 7 Sr and 1 Ca, and corners with 6 Sr.", "The relaxed crystal is itself among the listed phases, one built by analogy with a form of Sr₇CaIr₂O₁₂.", "No moments survive from a start with parallel spins.", "The band gap is direct, at Γ."]}, "run_times": {"relaxation_and_ground_state": ["The learned potential PET-MAD, first guess at the structure, which DFT may not use (22 atoms): 11 s on 4 vCPUs (AMD EPYC).", "r²SCAN single point, 3 runs (22 atoms): from 13 s (3×3×3 k-mesh) to 33 s (128 k-points) on 4 vCPUs (AMD EPYC), summing to 62 s.", "r²SCAN relaxation (22 atoms, 32 k-points, 4 steps): 16 s on 4 vCPUs (AMD EPYC).", "r²SCAN single point with band energies (22 atoms, 32 k-points, bands at 42 k-points): 17 s on 16 vCPUs (AMD EPYC).", "r²SCAN single point with band energies, 2 runs (22 atoms, 32 k-points): 16 s (bands at 6 k-points) and 34 s (bands at 23 k-points) on 4 vCPUs (AMD EPYC).", "r²SCAN+SOC single point with band energies (22 atoms, 3×3×3 k-mesh, bands at 9 k-points): 20 s on 16 vCPUs (AMD EPYC).", "Together these used 19 vCPU-minutes."]}}